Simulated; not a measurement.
{"formula": "Ca2Pd3Al", "space_group": "R-3m", "property": "Bader charges", "method": {"name": "r²SCAN, with Bader's analysis of the density", "program": "our DFT code", "known_error": "In our tests on over 100 crystals, our DFT code's and VASP's mean charges of an element differed by 0.01 e in the median, and by about 0.3 e at most, in perchlorates, where our DFT code's match a calculation with all the electrons."}, "notes": ["A Bader charge is not an oxidation state: in a salt it's usually smaller, and in an alloy it also counts how the atoms share the space.", "Our own script averages the atoms' charges, and gives any maximum of the density on a bond between two like atoms of a non-metal or metalloid to those atoms.", "Electrons between the atoms, as in an electride, count as an atom's unless the density has a maximum there."], "structure": {"cell": {"a": 5.668, "c": 12.194}, "sites": [["Ca", "6c", 0, 0, 0.3718], ["Pd", "9d", 0.5, 0, 0.5], ["Al", "3a", 0, 0, 0]], "relaxed_in": "r²SCAN", "starting_structure": "a calculated one from the Alexandria database"}, "values": {"mean_charges_e": {"Ca": 1.34, "Pd": -1.3, "Al": 1.23}, "mean_basin_volumes_Å3": {"Ca": 13.5, "Pd": 24.9, "Al": 11.2}}, "ground_state": {"method": "r²SCAN", "program": "our DFT code", "energy_above_hull_meV_per_atom": 0, "magnetic_order": "none"}, "run_times": {"this_property": ["Our DFT code, r²SCAN single point with Bader charges (6 atoms, 784 k-points): 14 s on 4 vCPUs (AMD EPYC)."]}}